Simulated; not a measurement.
{"formula": "PdPtZn", "space_group": "Cmmm", "property": "Bader charges", "method": {"name": "r²SCAN, with Bader's analysis of the density", "program": "our DFT code", "known_error": "In our tests on over 100 crystals, our DFT code's and VASP's mean charges of an element differed by 0.01 e in the median, and by about 0.3 e at most, in perchlorates, where our DFT code's match a calculation with all the electrons."}, "notes": ["A Bader charge is not an oxidation state: in a salt it's usually smaller, and in an alloy it also counts how the atoms share the space.", "Our own script averages the atoms' charges, and gives any maximum of the density on a bond between two like atoms of a non-metal or metalloid to those atoms.", "Electrons between the atoms, as in an electride, count as an atom's unless the density has a maximum there.", "The values leave out spin–orbit coupling."], "structure": {"cell": {"a": 4.011, "b": 10.679, "c": 4.021}, "sites": [["Pd", "4i", 0, 0.3433, 0], ["Pt", "4j", 0, 0.1567, 0.5], ["Zn", "2a", 0, 0, 0], ["Zn", "2c", 0.5, 0, 0.5]], "relaxed_in": "r²SCAN", "starting_structure": "a calculated one from the Alexandria database"}, "values": {"mean_charges_e": {"Pd": -0.13, "Pt": -0.48, "Zn": 0.61}, "mean_basin_volumes_Å3": {"Pd": 15.2, "Pt": 17.7, "Zn": 10.2}}, "ground_state": {"method": "r²SCAN", "program": "our DFT code", "energy_above_hull_meV_per_atom": 10, "magnetic_order": "none"}, "run_times": {"this_property": ["Our DFT code, r²SCAN single point with Bader charges (6 atoms, 972 k-points): 34 s on 4 vCPUs (Intel Xeon)."]}}